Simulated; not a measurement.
{"material": "amorphous SiO₂/largely crystalline HfO₂ with an oxide layer of Ge, at 10.9×10¹⁴ cations/cm²", "family": "thinner and thicker dipole layers between amorphous silica and largely crystalline hafnia", "design": {"dopant": "Ge", "codopant": null, "share": 50, "cations": 12}, "added_cations_1e14_per_cm2": {"Ge": 10.88}, "method": "Learned potentials made this structure. NEP89 quenched the two films, and PET-MAD relaxed them, and then, with every mass set to 25 u, melted the middle of the stack at 5000 K, held it at 3200 K for 4.5 ps, cooled it to 1400 K in 9 ps and then to 100 K, and relaxed it. r²SCAN at 500 eV (PAW, Γ point, dipole correction) then relaxed it for up to 12 steps, towards 0.12 eV/Å. Atoms tagged 0 stayed where the potentials put them, and those tagged 2 moved as one body. The undoped stacks' and crystalline oxides' values were calculated beforehand in the DFT code, with the same PAW files. A threshold shift is the vacuum step of a blank, which is the same stack with a layer of HfO₂, less this stack's. The blank's layer has as many cations as this one. What HSE06 adds to the blank is taken from a blank with eight. No cell was tested for whether bonds still join the silica to the hafnia.", "check_against_measurements": "At this dose the method failed its check. With La, Al and Y, mean shifts from the blank were 0.37 V off, where predicting no shift gives 0.29, though the three came out in the measured order. From the stack with no layer, which wasn't the check's zero, they were 0.20 V off. The measured values were interpolated or scaled from other doses, and the other elements and quantities are unchecked at this one. No measured shift was compared for Ge.", "limits": "There is no silicon channel, gate metal or fixed charge, and the layer was put at the interface by hand. The potentials have no explicit long-range electrostatics. PET-MAD's energies favour large dipoles more than r²SCAN's do, so it probably exaggerates differences between layers. The slab's free faces can set its gap. The melt's height is fixed by an assumed volume for each oxide, which the added thickness mostly repeats.", "note": "This is one small glass. Its step scatters from glass to glass by 0.6 to 1.2 V, depending on the layer, so only the mean of many is a prediction. A state's shares are as the DFT code divides it among the atoms, and another division would give other shares.", "zero_of_the_shifts": "The blank only adds HfO₂ to HfO₂, which should shift nothing, yet its vacuum step lies 0.41 ± 0.05 V from that of the stack with no layer, for an unknown cause. So the zero of these shifts is unsure by about that much, and those from the blank were mostly more negative than the measured ones. This layer's mean shift is negative from the blank and positive from the stack with no layer, so the calculation doesn't show which way it moves a threshold.", "threshold_shift_of_all_cells_V": {"mean": -0.323, "standard_error": 0.074, "cells": 127, "mean_from_the_stack_with_no_layer": 0.088}, "r2SCAN": {"vacuum_step_hafnia_less_silica_eV": -1.258, "slab_gap_eV": 3.979, "highest_filled_state_shares": {"Si": 0.0, "O": 0.94, "Hf": 0.05, "Ge": 0.01}, "lowest_empty_state_shares": {"Si": 0.02, "O": 0.61, "Hf": 0.1, "Ge": 0.27}, "threshold_shift_V": -0.539, "largest_force_left_eV_per_angstrom": 0.114, "dopants": {"Ge": {"effective_coordination_number": 4.06, "oxygen_bond_angstrom": 1.754, "share_of_its_oxygens_on_Si": 0.22, "share_of_its_oxygens_on_Hf": 0.44}}, "Si_O_Si_bridges": 42, "oxygens_on_one_Si": 12, "O_O_bonds": 0}, "structure_from_the_learned_potentials": {"cell_angstrom": [10.5, 10.5, 31.0], "elements": "Si O Si O O O O Si Si Si O Si Si O O O O O Si O O O Si Si O O Si O O Si Si O Si O O O O O Si O O Si O O O O O Si Si O O O O Si Si O O O O O O Si Si O O O O Si O Si O O O Hf Hf O Hf Hf O Hf Hf O O O O O O O O O Hf Hf Hf O O O O O O O Hf Hf Hf Hf O O O O Hf O O O Hf O O Hf O O O O O Hf O O O O O Hf O O O O Hf O Hf Hf Hf Hf O O O O O Hf O Ge O O O Ge Ge O Ge O Ge O O O O Ge Ge O O O O O O O O Ge Ge O Ge Ge Ge O O O O O", "tags": "111110010000110110011101010101100001001110000101001011000001110010111011222111211211211111222111121211121212111112122212112122121112111112111221111111111111111111111111111111111111", "positions_angstrom": [[6.314, 7.084, 9.637], [8.07, 6.04, 13.238], [1.072, 2.57, 10.422], [2.976, 0.061, 12.587], [7.222, 0.54, 9.944], [4.228, 0.771, 6.17], [3.615, 0.023, 8.525], [10.197, 6.444, 10.291], [8.544, 1.323, 6.286], [1.654, 8.799, 6.79], [7.317, 7.693, 6.267], [6.32, 3.353, 6.322], [1.254, 3.784, 13.308], [7.716, 3.691, 9.464], [10.498, 6.438, 8.711], [5.554, 7.286, 13.538], [9.366, 5.151, 10.768], [3.289, 8.769, 6.621], [4.272, 9.977, 7.14], [6.634, 8.603, 9.958], [0.475, 7.731, 14.267], [1.12, 6.43, 10.969], [1.027, 1.058, 6.001], [6.154, 3.367, 9.234], [3.034, 5.487, 8.187], [5.536, 2.583, 10.512], [7.544, 6.204, 6.91], [9.473, 7.788, 10.831], [8.376, 9.32, 8.15], [4.513, 0.426, 12.812], [8.753, 3.667, 10.694], [3.107, 3.1, 7.296], [0.102, 6.146, 7.132], [7.594, 2.522, 5.737], [7.888, 10.376, 5.87], [4.823, 2.702, 15.5], [9.104, 5.886, 6.603], [1.35, 9.315, 8.332], [10.269, 9.237, 14.306], [9.687, 10.305, 10.161], [1.567, 2.953, 11.923], [2.081, 4.222, 7.831], [1.308, 1.248, 7.607], [0.946, 4.78, 6.824], [2.177, 1.953, 5.223], [10.418, 9.589, 12.702], [8.712, 1.345, 7.93], [6.73, 9.848, 10.946], [7.343, 9.203, 6.87], [6.665, 4.953, 6.33], [5.256, 1.851, 13.019], [1.139, 9.95, 5.743], [5.373, 10.104, 11.728], [4.043, 5.702, 9.402], [8.544, 0.18, 9.054], [5.803, 9.532, 7.262], [6.145, 2.661, 7.8], [0.892, 7.412, 6.482], [7.179, 6.339, 8.489], [9.936, 2.588, 10.461], [1.499, 3.65, 9.265], [9.437, 9.288, 11.415], [2.012, 0.276, 8.718], [4.918, 3.121, 5.485], [3.508, 5.574, 10.918], [10.025, 1.533, 5.641], [1.691, 1.09, 10.08], [2.388, 6.229, 11.9], [5.217, 4.65, 9.136], [3.613, 2.255, 5.996], [4.749, 7.14, 9.215], [7.939, 9.565, 11.995], [2.108, 9.602, 23.928], [9.114, 7.93, 25.058], [0.375, 5.494, 23.45], [0.37, 3.554, 22.496], [9.112, 2.605, 22.887], [7.465, 5.803, 19.472], [9.124, 4.504, 23.956], [5.568, 8.007, 21.295], [0.234, 0.357, 20.641], [7.365, 6.685, 25.186], [6.096, 7.66, 19.334], [7.485, 1.081, 22.681], [5.612, 1.538, 24.632], [4.453, 2.521, 19.05], [3.512, 8.765, 21.44], [7.424, 3.769, 14.692], [5.779, 4.746, 19.798], [6.077, 2.108, 20.935], [3.855, 0.203, 24.465], [7.356, 0.202, 24.477], [5.612, 7.939, 25.052], [9.492, 0.881, 16.619], [3.875, 3.533, 22.258], [2.783, 7.684, 12.458], [5.508, 4.545, 12.84], [3.867, 9.125, 25.768], [9.42, 2.035, 20.849], [9.115, 1.534, 24.648], [0.749, 0.446, 17.239], [2.516, 9.033, 13.823], [2.059, 3.927, 16.609], [3.875, 5.497, 23.448], [3.709, 6.067, 21.307], [2.114, 1.538, 24.63], [7.38, 1.107, 18.929], [2.103, 7.031, 23.252], [10.49, 3.38, 19.538], [4.142, 0.91, 22.575], [0.439, 3.831, 17.67], [4.916, 0.399, 17.153], [2.077, 2.558, 22.751], [5.625, 4.511, 23.945], [3.26, 4.647, 18.036], [0.354, 0.2, 24.475], [5.605, 7.03, 23.246], [3.864, 6.683, 25.189], [5.697, 8.219, 16.277], [0.36, 9.12, 25.777], [7.793, 9.309, 17.581], [7.227, 0.346, 20.761], [7.354, 9.123, 25.777], [5.386, 10.016, 20.628], [2.124, 4.508, 23.947], [0.365, 6.679, 25.195], [7.404, 3.656, 22.469], [7.38, 5.495, 23.448], [1.803, 3.76, 20.332], [1.771, 5.749, 15.923], [0.493, 9.564, 18.67], [5.613, 9.603, 23.916], [6.642, 2.884, 19.116], [0.279, 6.219, 21.571], [3.683, 4.36, 19.881], [9.126, 7.999, 21.441], [5.671, 2.621, 22.836], [2.111, 7.934, 25.057], [7.44, 6.387, 21.434], [9.004, 9.876, 20.516], [0.24, 0.997, 22.665], [9.117, 7.027, 23.25], [9.108, 9.598, 23.931], [1.949, 7.351, 21.196], [1.584, 7.058, 19.234], [4.898, 7.119, 15.172], [6.61, 3.621, 17.31], [6.565, 6.242, 10.983], [8.475, 4.091, 19.432], [8.164, 10.342, 16.225], [6.032, 3.994, 15.756], [9.457, 5.559, 15.555], [6.075, 3.07, 12.098], [1.735, 3.169, 14.708], [0.335, 6.598, 15.66], [2.018, 5.217, 13.102], [5.035, 5.438, 15.645], [7.836, 3.236, 12.0], [7.256, 8.882, 21.794], [6.421, 6.046, 12.683], [8.788, 4.746, 14.174], [9.226, 7.261, 19.514], [0.579, 8.861, 21.377], [8.805, 9.319, 14.914], [0.983, 10.036, 15.098], [2.182, 1.063, 21.207], [10.11, 3.979, 13.336], [3.189, 10.434, 19.214], [10.417, 7.76, 16.894], [0.168, 7.817, 18.608], [6.714, 7.933, 17.642], [0.479, 1.518, 18.944], [5.306, 1.006, 15.575], [3.658, 0.017, 20.995], [3.753, 1.196, 18.172], [7.02, 0.841, 15.399], [2.421, 1.67, 17.079], [7.446, 6.38, 17.549], [4.555, 10.396, 14.406], [3.364, 7.912, 15.162]]}, "structure_after_r2SCAN": {"cell_angstrom": [10.5, 10.5, 31.0], "elements": "Si O Si O O O O Si Si Si O Si Si O O O O O Si O O O Si Si O O Si O O Si Si O Si O O O O O Si O O Si O O O O O Si Si O O O O Si Si O O O O O O Si Si O O O O Si O Si O O O Hf Hf O Hf Hf O Hf Hf O O O O O O O O O Hf Hf Hf O O O O O O O Hf Hf Hf Hf O O O O Hf O O O Hf O O Hf O O O O O Hf O O O O O Hf O O O O Hf O Hf Hf Hf Hf O O O O O Hf O Ge O O O Ge Ge O Ge O Ge O O O O Ge Ge O O O O O O O O Ge Ge O Ge Ge Ge O O O O O", "tags": "111110010000110110011101010101100001001110000101001011000001110010111011222111211211211111222111121211121212111112122212112122121112111112111221111111111111111111111111111111111111", "positions_angstrom": [[6.35, 7.051, 9.686], [8.304, 5.912, 13.249], [1.124, 2.548, 10.412], [3.151, -0.017, 12.811], [7.237, 0.524, 9.961], [4.228, 0.771, 6.17], [3.615, 0.023, 8.525], [10.266, 6.448, 10.302], [8.544, 1.323, 6.286], [1.654, 8.799, 6.79], [7.317, 7.693, 6.267], [6.32, 3.353, 6.322], [1.418, 3.643, 13.3], [7.77, 3.695, 9.457], [10.498, 6.438, 8.711], [5.868, 7.215, 13.693], [9.492, 5.115, 10.778], [3.289, 8.769, 6.621], [4.272, 9.977, 7.14], [6.669, 8.576, 9.988], [0.8, 7.588, 14.259], [1.199, 6.529, 10.985], [1.027, 1.058, 6.001], [6.201, 3.365, 9.236], [3.034, 5.487, 8.187], [5.596, 2.596, 10.528], [7.544, 6.204, 6.91], [9.489, 7.764, 10.829], [8.376, 9.32, 8.15], [4.69, 0.385, 12.932], [8.824, 3.653, 10.679], [3.107, 3.1, 7.296], [0.102, 6.146, 7.132], [7.594, 2.522, 5.737], [7.888, 10.376, 5.87], [5.149, 2.542, 15.611], [9.104, 5.886, 6.603], [1.35, 9.315, 8.332], [10.525, 9.073, 14.307], [9.698, 10.286, 10.161], [1.712, 2.891, 11.879], [2.081, 4.222, 7.831], [1.308, 1.248, 7.607], [0.946, 4.78, 6.824], [2.177, 1.953, 5.223], [10.499, 9.457, 12.71], [8.712, 1.345, 7.93], [6.788, 9.821, 10.971], [7.343, 9.203, 6.87], [6.665, 4.953, 6.33], [5.395, 1.833, 13.058], [1.139, 9.95, 5.743], [5.448, 10.072, 11.776], [4.06, 5.656, 9.404], [8.544, 0.18, 9.054], [5.803, 9.532, 7.262], [6.145, 2.661, 7.8], [0.892, 7.412, 6.482], [7.179, 6.339, 8.489], [9.992, 2.558, 10.464], [1.516, 3.638, 9.259], [9.49, 9.262, 11.426], [2.012, 0.276, 8.718], [4.918, 3.121, 5.485], [3.502, 5.426, 10.9], [10.025, 1.533, 5.641], [1.709, 1.058, 10.087], [2.453, 6.155, 11.901], [5.258, 4.64, 9.116], [3.613, 2.255, 5.996], [4.768, 7.101, 9.318], [8.002, 9.555, 12.017], [2.742, 9.328, 23.972], [9.748, 7.656, 25.103], [1.009, 5.22, 23.494], [1.016, 3.28, 22.574], [9.747, 2.335, 22.938], [8.031, 5.548, 19.519], [9.757, 4.23, 24.0], [6.124, 7.763, 21.37], [0.858, 0.107, 20.694], [7.999, 6.411, 25.23], [6.635, 7.377, 19.434], [8.104, 0.801, 22.718], [6.246, 1.264, 24.677], [4.943, 2.253, 19.157], [4.096, 8.529, 21.514], [7.653, 3.663, 14.707], [6.353, 4.491, 19.832], [6.692, 1.852, 20.97], [4.489, -0.071, 24.51], [7.99, -0.072, 24.521], [6.245, 7.665, 25.096], [9.898, 0.675, 16.713], [4.497, 3.276, 22.323], [3.026, 7.531, 12.51], [5.649, 4.531, 12.874], [4.5, 8.851, 25.813], [10.074, 1.816, 20.903], [9.749, 1.26, 24.693], [1.177, 0.239, 17.263], [2.801, 8.838, 13.92], [2.568, 3.708, 16.538], [4.509, 5.223, 23.493], [4.323, 5.825, 21.332], [2.748, 1.264, 24.675], [8.007, 0.878, 18.97], [2.737, 6.757, 23.296], [11.058, 3.135, 19.533], [4.762, 0.643, 22.628], [0.992, 3.544, 17.643], [5.416, 0.225, 17.24], [2.72, 2.304, 22.843], [6.259, 4.237, 23.99], [3.814, 4.38, 17.978], [0.988, -0.074, 24.52], [6.239, 6.756, 23.29], [4.498, 6.409, 25.233], [6.01, 7.983, 16.482], [0.994, 8.846, 25.821], [8.189, 9.086, 17.663], [7.823, 0.082, 20.79], [7.988, 8.849, 25.821], [5.973, 9.767, 20.667], [2.758, 4.234, 23.991], [0.999, 6.405, 25.239], [8.034, 3.378, 22.525], [8.014, 5.221, 23.492], [2.357, 3.579, 20.305], [2.158, 5.534, 15.918], [1.032, 9.314, 18.646], [6.247, 9.329, 23.961], [7.206, 2.625, 19.148], [0.914, 5.941, 21.611], [4.238, 4.128, 19.83], [9.724, 7.741, 21.491], [6.297, 2.354, 22.883], [2.744, 7.66, 25.101], [8.101, 6.093, 21.484], [9.622, 9.642, 20.607], [0.857, 0.71, 22.712], [9.751, 6.753, 23.295], [9.742, 9.324, 23.975], [2.553, 7.082, 21.228], [2.174, 6.837, 19.247], [5.213, 6.97, 15.314], [7.035, 3.38, 17.348], [6.681, 6.218, 11.027], [9.026, 3.826, 19.418], [8.533, 10.174, 16.342], [6.351, 3.844, 15.867], [9.809, 5.403, 15.504], [6.167, 3.055, 12.109], [2.051, 3.029, 14.64], [0.722, 6.389, 15.621], [2.007, 5.156, 13.09], [5.332, 5.268, 15.719], [7.925, 3.218, 11.987], [7.847, 8.607, 21.814], [6.639, 5.984, 12.734], [9.024, 4.605, 14.174], [9.82, 7.011, 19.555], [1.197, 8.597, 21.402], [9.118, 9.108, 15.033], [1.266, 9.858, 15.086], [2.8, 0.864, 21.251], [10.269, 3.702, 13.368], [3.722, 10.16, 19.28], [10.875, 7.495, 16.921], [0.741, 7.563, 18.612], [7.163, 7.676, 17.726], [1.048, 1.266, 18.98], [5.713, 0.862, 15.658], [4.25, -0.223, 21.04], [4.201, 0.962, 18.242], [7.429, 0.694, 15.469], [2.905, 1.405, 17.085], [7.933, 6.145, 17.588], [4.928, 10.301, 14.477], [3.682, 7.771, 15.283]]}, "run_times": ["melt and quench of 2 cells with the learned potential PET-MAD, 64 runs (180 atoms): 3,212 to 9,440 s each on 4 vCPUs (AMD EPYC, Intel Xeon).", "r²SCAN relaxation, 128 runs (180 atoms): 86 to 940 s each on 16 vCPUs (AMD EPYC, Intel Xeon).", "HSE06 single point, 4 runs (180 atoms): 495 to 1,134 s each on 16 vCPUs (AMD EPYC)."]}